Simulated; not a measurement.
{"formula": "TmNi2B2C", "space_group": "I4/mmm", "property": "the elastic constants, and the bulk, shear and Young's moduli, in a hybrid", "method": {"name": "small strains in a hybrid, starting from the crystal as relaxed in B3LYP", "program": "dft", "run_in": "B3LYP", "as_run": ["The DFT code strained the relaxed crystal in B3LYP. Its stresses are corrected for a coarse k-mesh by runs of r²SCAN. r²SCAN has next to no gap there, so a second coarse mesh checks that correction. With unscreened exchange a metal's shear constants may be further off."], "in_general": "The crystal is strained slightly along each independent direction, in the hybrid that relaxed it and its own magnetic order. Each cell's atoms are relaxed on a coarse k-mesh, and r²SCAN's change of stress on a fine one corrects for that, except in a magnetic or correlated insulator, or where a strain nearly closes r²SCAN's gap. The moduli are Hill's means at 0 K. The DFT code relaxes the crystal and each strained cell's atoms, and gives the stresses. Our own scripts combine them and fit the constants.", "caveats": ["Those differ slightly, which adds to the error of any difference between the runs, and can by itself fail a check.", "Our PAW files hold the 4f electrons of Tm in the core, as those of a trivalent ion, so its 4f moments and levels are left out unless a method treats that shell by name."]}, "caution": "Some of these results are doubtful; see the notes after them.", "structure": {"cell": {"a": 3.537, "c": 10.31}, "sites": [["Tm", "2a", 0, 0, 0], ["Ni", "4d", 0, 0.5, 0.25], ["B", "4e", 0, 0, 0.3562], ["C", "2b", 0, 0, 0.5]], "relaxed_in": "B3LYP", "starting_structure": "a calculated one from the Materials Project"}, "values": {"bulk_modulus_in_GPa": 183, "shear_modulus_in_GPa": 68, "Young's_modulus_in_GPa": 182}, "notes_on_the_results": {"notes": ["The DFT code strained the relaxed crystal in B3LYP. Its stresses are corrected for a coarse k-mesh by runs of r²SCAN. r²SCAN has next to no gap there, so a second coarse mesh checks that correction. With unscreened exchange a metal's shear constants may be further off.", "Elastic constants in GPa (atoms relaxed under strains of about 2%, x along a and y in the plane of a and b): C₁₁ = 275, C₁₂ = 133, C₁₃ = 147, C₃₃ = 244, C₄₄ = 60.1, C₆₆ = 108.", "A polycrystal, by Hill's mean: bulk modulus 183 GPa, shear modulus 68.0 GPa, Young's modulus 182 GPa, Poisson's ratio 0.33.", "With 486 k-points on the coarse mesh in place of 243, the bulk and shear moduli are 182 and 64.2 GPa, and single strains' stiffnesses move by up to 11%.", "Held at B3LYP's lattice and not its own, and with its atoms relaxed, r²SCAN gives a bulk modulus of 180 GPa and a shear modulus of 70.2 GPa."], "on_the_method": {"caveats": ["With 486 k-points on the coarse mesh in place of 243, the bulk and shear moduli are 182 and 64.2 GPa, and single strains' stiffnesses move by up to 11%."]}}, "run_times": {"this_calculation": ["r²SCAN relaxation in a fixed cell for the elastic constants, 5 runs (6 atoms, 19×19×19 k-mesh): from 39 s (3 steps) to 3.0 min (4 steps) on 16 vCPUs, summing to 8.2 min.", "B3LYP relaxation in a fixed cell for the elastic constants, 4 runs (6 atoms, 243 k-points): from 58 s (3 steps) to 6.5 min (4 steps) on 16 vCPUs, summing to 12 min.", "r²SCAN single point for the elastic constants, 8 runs (6 atoms): from 4 s (243 k-points) to 15 s (486 k-points) on 4 vCPUs, summing to 93 s.", "r²SCAN single point for the elastic constants, 4 runs (6 atoms, 19×19×19 k-mesh): 11 to 29 s each on 16 vCPUs, summing to 93 s.", "B3LYP single point for the elastic constants, 4 runs (6 atoms, 486 k-points): 93 s to 2.3 min each on 16 vCPUs, summing to 7.7 min.", "Together these used 7.9 vCPU-hours."]}}